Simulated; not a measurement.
{"formula": "BaMgZn2In2", "space_group": "P-3m1", "property": "orbital make-up of the electronic states", "method": {"name": "r²SCAN, with Löwdin's projections of the states", "program": "our DFT code", "known_error": "In our tests on 61 crystals, our DFT code and VASP agreed within 0.05 eV on a centre and 1 point on a share nine times in ten, but another choice of orbitals often changes a share by 10 to 60% of itself, and typically moves a centre by 0.1 eV, or by 0.3 for an early metal's d and 0.7 for a metal's p."}, "notes": ["Our DFT code projects the states on free atoms' orbitals, made orthogonal by Löwdin's method, and our own script averages over energy, so counts and shares are approximate.", "A shell's centre is the mean energy of the middle 80% of its filled states, over all its element's atoms, and its marks are the means around their 10% and 90% points. Its count includes its share of the bonds, so a formally empty shell has one too.", "In our tests against measurement (in arXiv:1505.05245 and arXiv:2007.11150), r²SCAN put the d states of Zn and Cd 1.6 to 3.2 eV too high.", "Energies are from the Fermi level, and states are counted down to −17 eV. A shell may have gaps between its marks, so its centre is a mean and needn't be a level. Weight in a distant band can pull a mark far out, and the centre too.", "Densities of states are of both spins, and are converged to about 5%, except beside narrow peaks and in dips. Those at the Fermi level are averaged over about 0.1 eV, so beside a steep edge they take in its tail.", "The rest of the states lies in shells that aren't named, such as most elements' outer s, or in no orbital, as between the atoms. Most metals' empty p shells aren't projected on, so their neighbours' counts and shares take in part of that weight.", "The empty d shell of Ba is projected on for the shares, and not for the counts.", "The d shell of Ba is wide enough to take in part of the neighbours' states, so its weight at the Fermi level can be too high.", "These states are calculated without spin–orbit coupling, which would split Ba 5p and In 5p."], "values": {"filled_shells": {"Ba 5p": {"electrons_per_atom": 6.0, "centre_eV": -13.84, "lower_mark_eV": -14.0, "upper_mark_eV": -13.7}, "Zn 3d": {"electrons_per_atom": 10.0, "centre_eV": -7.57, "lower_mark_eV": -7.8, "upper_mark_eV": -7.4}, "In 5s": {"electrons_per_atom": 1.6, "centre_eV": -5.69, "lower_mark_eV": -8.2, "upper_mark_eV": -2.4}, "In 5p": {"electrons_per_atom": 3.3, "centre_eV": -2.26, "lower_mark_eV": -6.2, "upper_mark_eV": -0.4}}, "states_at_the_fermi_level_per_eV_per_atom": 0.41, "mean_states_per_eV_per_atom_in_ranges_from_the_fermi_level": {"−1.5 to 0 eV": 0.44, "−0.3 to 0 eV": 0.45, "0 to 0.3 eV": 0.37, "0 to 1.5 eV": 0.39}, "shares_at_the_fermi_level_percent": {"In 5p": 46, "Ba 5d": 33, "In 5s": 2, "Zn 3d": 1, "the rest": 18}, "states_at_the_fermi_level_per_eV_per_atom_of_its_element": {"Ba 5d": 0.8, "Zn 3d": 0.009, "In 5s": 0.024, "In 5p": 0.57}}, "structure": {"cell": {"a": 4.663, "c": 8.08}, "sites": [["Ba", "1a", 0, 0, 0], ["Mg", "1b", 0, 0, 0.5], ["Zn", "2d", "1/3", "2/3", 0.3142], ["In", "2d", "1/3", "2/3", 0.7]], "relaxed_in": "r²SCAN", "starting_structure": "a calculated one from the Alexandria database"}, "ground_state": {"method": "r²SCAN", "program": "our DFT code", "energy_above_hull_meV_per_atom": 94, "magnetic_order": "none"}, "notes_on_the_results": {"notes": ["Within 1.5 eV of the Fermi level the density of states, per eV and atom and averaged over about 0.1 eV, is highest (0.53) at −1.40 eV. Within 1.5 eV of the Fermi level it is lowest (0.29) at +1.05 eV."]}, "run_times": {"this_property": ["Our DFT code, r²SCAN single point with density of states, 2 runs (6 atoms, 405 k-points, 2,048-point k-mesh for the density of states): 10 to 13 s each on 16 vCPUs.", "Of these, the runs added for the analysis of the shells (methods run: r²SCAN) used 2.7 vCPU-minutes.", "Of these, the runs added for the analysis of the Fermi level (methods run: r²SCAN) used 3.5 vCPU-minutes.", "A calculation may also rest on runs that weren't added for it."]}}